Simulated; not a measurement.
{"formula": "ZrTiSi", "space_group": "P4/nmm", "property": "plasma frequency and Fermi velocity", "method": {"name": "r²SCAN", "program": "The DFT code and BoltzTraP2 26.3.1", "known_error": "In our tests on 28 metals, its plasma frequencies missed the measured ones by 13% in the median and were mostly too high, most of all in the magnets Fe and FeSn, at 1.7 and 2.6 times the measured."}, "notes": ["BoltzTraP2 interpolated the bands from 1558 irreducible k-points. The sums over the Fermi surface are at 300 K, without spin–orbit coupling, averaged over magnetic domains. The plasma frequency is Drude's, unscreened. All electrons are taken to have one mean free path λ, which isn't calculated. Correlations that make electrons heavier are left out.", "These are the figures of the magnetic order that is given, and can change much with that order.", "The remaining notes are on the crystal's structure and ground state.", "r²SCAN can give a metal moments that are too large, or that the real one lacks, and can choose the wrong order."], "caution": "The crystal's structure or ground state is in some doubt; see the notes after the results.", "structure": {"origin_choice": 2, "cell": {"a": 3.8, "c": 7.361}, "sites": [["Zr", "2c", 0.25, 0.25, 0.3588], ["Ti", "2a", 0.75, 0.25, 0], ["Si", "2c", 0.25, 0.25, 0.7422]], "relaxed_in": "r²SCAN", "starting_structure": "a calculated one from the Open Quantum Materials Database"}, "values": {"plasma_frequency_eV": 2.67, "rms_fermi_velocity_1e5_m_per_s": 3.24, "resistivity_times_mean_free_path_1e-16_ohm_m2": 23.9, "lowest_plasma_frequency_eV": 2.35, "highest_plasma_frequency_eV": 2.82, "resistivity_times_mean_free_path_along_best_axis_1e-16_ohm_m2": 22.5, "resistivity_times_mean_free_path_along_worst_axis_1e-16_ohm_m2": 27.3}, "ground_state": {"method": "r²SCAN", "program": "dft", "energy_above_hull_meV_per_atom": 9, "magnetic_order": "antiferromagnetic", "kind_of_order_is_decided_in_this_method": false}, "notes_on_the_results": {"notes": ["The plasma frequency is 2.82 eV in the ab plane and 2.35 along c, with a root mean square of 2.67. On their own k-mesh, these sums have 0.46 states per eV and atom at the Fermi level.", "The resistivity times λ is 22.5 × 10⁻¹⁶ Ω m² in the ab plane and 27.3 along c, with a harmonic mean of 23.9.", "The remaining notes are on the crystal's structure and ground state.", "The crystal lies 9 meV per atom above another structure of this formula, one from OQMD in space group P-62m.", "The magnetic order is undecided, since the lowest states are too close to rank with confidence.", "In its magnetic order, a distortion strains the crystal by up to 0.4% and shifts atoms by up to 0.01 Å, which is averaged out in the structure that is given."]}, "run_times": {"this_property": ["r²SCAN single point with band energies, 13 runs (24 atoms, 256 k-points, spin-polarised): from 64 s (bands at 42 k-points) to 3.2 min (bands at 320 k-points) on 16 vCPUs (AMD EPYC), summing to 28 min.", "BoltzTraP2, band interpolation and Boltzmann transport, 5 runs (24 atoms, 20 bands): from 3 s (99 irreducible k-points) to 21 s (1,558 irreducible k-points) on 4 vCPUs (Intel Xeon), summing to 38 s.", "Together these used 7.5 vCPU-hours."]}}